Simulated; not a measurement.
{"formula": "Rh2IrO6", "space_group": "Pnnm", "property": "band gap", "method": {"name": "HSE06, without phonons or spin–orbit coupling, but for the values that name the coupling", "program": "dft", "known_error": "In our tests HSE06 closed several narrow gaps, of up to 0.3 eV, and an optical one of 0.75 eV. A zero can also be false where the real crystal has a lower symmetry."}, "notes": ["The calculation keeps the crystal's symmetry, so it could miss a gap that needs orbitals or charges to order, or atoms to pair."], "values": {"band_gap_eV": 0.0, "band_gap_with_spin_orbit_eV": 0.0}, "structure": {"cell": {"a": 4.306, "b": 5.299, "c": 8.533}, "sites": [["Rh", "4e", 0, 0, 0.1814], ["Ir", "2c", 0, 0.5, 0], ["O", "4g", 0.2122, 0.1636, 0], ["O", "8h", 0.234, 0.6713, 0.1616]], "relaxed_in": "r²SCAN", "starting_structure": "a calculated one from the Alexandria database"}, "ground_state": {"method": "r²SCAN", "program": "dft", "energy_above_hull_meV_per_atom": 98, "band_gap_eV": 0.0, "band_gap_with_spin_orbit_eV": 0.0, "magnetic_order": "none"}, "notes_on_the_results": {"notes": ["When HSE06 is made self-consistent with spin–orbit coupling, there is still no gap.", "The remaining notes are on the crystal's structure and ground state.", "The crystal lies 98 meV per atom above another structure of this formula, one built by analogy with a form of Rh₂OsO₆, in space group P4_2/mnm."]}, "run_times": {"this_property": ["HSE06 single point with band energies (18 atoms, 108 k-points, bands at 11 k-points): 60 s on 16 vCPUs (Intel Xeon).", "HSE06 single point (18 atoms, 108 k-points): 33 s on 16 vCPUs (Intel Xeon).", "r²SCAN+SOC single point with band energies (18 atoms, 144 k-points, with a search for the band edges over many further k-points): 27 s on 16 vCPUs (Intel Xeon).", "HSE06+SOC single point with band energies (18 atoms, 108 k-points, bands at 4 k-points): 5.8 min on 32 vCPUs (Intel Xeon).", "Together these used 3.6 vCPU-hours."]}}